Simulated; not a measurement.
{"formula": "Ca2ZnBiSb", "space_group": "Pmmn", "property": "band gap under pressure", "method": {"name": "r²SCAN+rVV10, from cells of slightly less and more volume with the shape and atoms relaxed, at 0 K", "program": "dft", "known_error": "In our tests of r²SCAN on nine mostly stiff crystals without moments, the gap's dE/d ln V was on average 1.0 eV from the measured one and its dE/dP 7 meV per GPa, though a soft crystal's error per GPa can be many times that."}, "notes": ["The remaining notes are on the crystal's structure and ground state.", "Without spin–orbit coupling, the gap in r²SCAN+rVV10 of a compound of Pb, Bi or Po can be far wider than the real one, as it is in PbTe and Bi₂Te₃."], "caution": "Some of these results are doubtful; see the notes after them.", "structure": {"origin_choice": 2, "cell": {"a": 4.529, "b": 8.059, "c": 7.843}, "sites": [["Ca", "4e", 0.25, 0.5088, 0.2242], ["Zn", "2a", 0.25, 0.25, 0.5887], ["Bi", "2b", 0.25, 0.75, 0.6039], ["Sb", "2a", 0.25, 0.25, 0.9191]], "relaxed_in": "r²SCAN+rVV10", "starting_structure": "a calculated one from the Alexandria database"}, "values": {"gap_slope_with_pressure_meV_per_GPa": -14.6, "gap_slope_with_log_volume_eV": 0.6, "least_direct_gap_slope_with_log_volume_eV": -0.04, "hydrostatic_bulk_modulus_GPa": 41.2}, "ground_state": {"method": "r²SCAN+rVV10", "program": "dft", "energy_above_hull_meV_per_atom": 10, "band_gap_eV": 0.1, "band_gap_with_spin_orbit_eV": 0.0, "magnetic_order": "none"}, "notes_on_the_results": {"notes": ["With 1% less and more volume (steps of 0.01 in ln V), and the shape and atoms relaxed, the pressure changes by +0.42 and −0.40 GPa, which is a bulk modulus of 41.2 GPa. Each 1% of volume changes a by 0.23%, b by 0.41% and c by 0.35%.", "The r²SCAN+rVV10 gap changes by −6 meV when squeezed and by +6 meV when stretched, so dE/d ln V is 0.60 eV and dE/dP is −14.6 meV per GPa.", "The least direct gap changes by 0 meV when squeezed and by 0 meV when stretched, so its dE/d ln V is −0.04 eV and its dE/dP is 1.0 meV per GPa.", "A slope of under 1 eV in the volume is within the method's error, so even its sign is unsure.", "Spin–orbit coupling closes the gap in r²SCAN+rVV10, so these values, which leave it out, may be far off."]}, "run_times": {"this_property": ["r²SCAN+rVV10 relaxation in a fixed cell, 6 runs (10 atoms, 128 k-points): from 9 s (1 step) to 26 s (4 steps) on 16 vCPUs, summing to 2.0 min.", "r²SCAN+rVV10 single point with band energies, 3 runs (10 atoms, 90 k-points, bands at 114 k-points): 9 to 11 s each on 16 vCPUs (Intel Xeon), summing to 30 s.", "Together these used 40 vCPU-minutes."]}}